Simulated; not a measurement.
{"formula": "NiCoV4O12", "space_group": "P1", "property": "band gap and magnetic moments under pressure", "method": {"name": "r²SCAN+U (U = 2.4 eV on Ni, 2.3 eV on Co and 1 eV on V), from cells of slightly less and more volume with the shape and atoms relaxed, at 0 K", "program": "dft", "known_error": "In our tests of r²SCAN on nine mostly stiff crystals without moments, the gap's dE/d ln V was on average 1.0 eV from the measured one and its dE/dP 7 meV per GPa, though a soft crystal's error per GPa can be many times that, and those tests say nothing of a magnet's slopes."}, "notes": ["The remaining notes are on the crystal's structure and ground state.", "In our tests on oxides, the gap in r²SCAN with a U missed measured ones by 0.5 eV on average, and was about as often too wide as too narrow.", "r²SCAN+U can choose the wrong magnetic order, or give one to a crystal that really has none.", "With a U, an order of the d orbitals can distort a crystal far more than it really does."], "caution": "The crystal's structure or ground state is in some doubt; see the notes after the results.", "structure": {"cell": {"a": 5.764, "b": 6.669, "c": 6.68, "alpha": 83.71, "beta": 74.64, "gamma": 74.41}, "sites": [["Ni", "1a", 0, 0, 0], ["Co", "1a", 0.4986, 0.1683, 0.8318], ["V", "1a", 0.008, 0.8795, 0.5273], ["V", "1a", 0.4943, 0.2857, 0.3044], ["V", "1a", 0.5063, 0.6967, 0.711], ["V", "1a", 0.9907, 0.4718, 0.1236], ["O", "1a", 0.0267, 0.9965, 0.2958], ["O", "1a", 0.1058, 0.2803, 0.9519], ["O", "1a", 0.1952, 0.4321, 0.2882], ["O", "1a", 0.3054, 0.7298, 0.5448], ["O", "1a", 0.384, 0.8893, 0.8814], ["O", "1a", 0.4777, 0.165, 0.5341], ["O", "1a", 0.5271, 0.4655, 0.8295], ["O", "1a", 0.6135, 0.1167, 0.1107], ["O", "1a", 0.6935, 0.4533, 0.2707], ["O", "1a", 0.8043, 0.7149, 0.5659], ["O", "1a", 0.8948, 0.0501, 0.7195], ["O", "1a", 0.9716, 0.7039, 0.0074]], "relaxed_in": "r²SCAN+U (U = 2.4 eV on Ni, 2.3 eV on Co and 1 eV on V)", "starting_structure": "a calculated one from the Materials Project"}, "values": {"gap_slope_with_pressure_meV_per_GPa": -25.1, "gap_slope_with_log_volume_eV": 1.67, "least_direct_gap_slope_with_log_volume_eV": 1.49, "log_moment_slope_with_log_volume": -0.04, "hydrostatic_bulk_modulus_GPa": 66.7}, "ground_state": {"method": "r²SCAN+U", "program": "dft", "energy_above_hull_meV_per_atom": 0, "band_gap_eV": 2.38, "magnetic_order": "ferromagnetic", "kind_of_order_is_decided_in_this_method": false}, "notes_on_the_results": {"notes": ["With 2% less and more volume (steps of 0.02 in ln V), and the shape and atoms relaxed, in the same magnetic order, the pressure changes by +1.38 and −1.28 GPa, which is a bulk modulus of 66.7 GPa. Each 1% of volume changes a by 0.26%, b by 0.34% and c by 0.35%, and the angles too.", "The r²SCAN+U gap changes by −30 meV when squeezed and by +37 meV when stretched, so dE/d ln V is 1.67 eV and dE/dP is −25.1 meV per GPa.", "The least direct gap changes by −27 meV when squeezed and by +33 meV when stretched, so its dE/d ln V is 1.49 eV and its dE/dP is −22.3 meV per GPa.", "The integral of the spin density's size, which is 0.29 μB per atom, changes by +0.07% when squeezed and by −0.08% when stretched, so d ln m/d ln V is −0.04. The net moment doesn't change.", "The remaining notes are on the crystal's structure and ground state.", "The crystal's structure is within 0.1 Å of space group C2.", "The crystal's relaxation began in space group C2 with 18 atoms in the primitive cell, and didn't keep that symmetry.", "The magnetic order is undecided, since the lowest states are too close to rank with confidence.", "The gap depends on the order: in r²SCAN+U and on the same k-points, another state, with opposed spins and no net moment, has a gap that is 0.08 eV wider."]}, "run_times": {"this_property": ["r²SCAN+U relaxation in a fixed cell, 11 runs (18 atoms, 175 k-points, spin-polarised): from 58 s (1 step) to 4.0 min (5 steps) on 16 vCPUs (AMD EPYC), summing to 29 min.", "r²SCAN+U single point with band energies, 3 runs (18 atoms, 175 k-points, bands at 73 k-points, spin-polarised): 47 to 69 s each on 16 vCPUs (AMD EPYC), summing to 3.1 min.", "Together these used 8.5 vCPU-hours."]}}